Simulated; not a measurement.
{"formula": "TbB2", "space_group": "P6/mmm", "property": "relaxed structure and ground state", "method": {"name": "RPBE", "program": "our DFT code", "in_general": "The crystal is relaxed with density functional theory in our DFT code, a plane-wave PAW code, using RPBE, a GGA functional, with spin. DFT starts from a learned potential's guess (PET-MAD or PET-OMat) where that lies near the starting structure, and from the starting structure too where the guess goes far. A few collinear magnetic orders are tried wherever a moment survives, and the relaxation keeps the starting symmetry unless such an order lowers it. All this is at 0 K, for perfectly ordered crystals, without zero-point energy, spin–orbit coupling, a Hubbard U or long-range dispersion forces.", "caveats": ["Holding 4f in the core can leave false steps in formation energy against La and Lu, which keep it in the valence. We haven't measured them in RPBE. A frozen 4f shell overstates the lanthanides' contraction. In our r²SCAN tests against measured cells, insulators' volumes were typically 2% too large with Pr or Nd and 1 to 2% too small with Dy to Tm, against 0.5% too large with Y, La or Lu.", "Our PAW files hold the 4f electrons of Tb in the core, as those of a trivalent ion, so its 4f moments and levels are left out unless a method treats that shell by name."]}, "notes": ["Tb is calculated as trivalent, with its 4f electrons held in the core, so their moment and levels are left out. Its PAW file is pslibrary's, regenerated by Quantum ESPRESSO 7.5's atomic code with an added f projector that was set by agreement with VASP.", "Holding 4f in the core can leave false steps in formation energy against La and Lu, which keep it in the valence. We haven't measured them in RPBE. A frozen 4f shell overstates the lanthanides' contraction. In our r²SCAN tests against measured cells, insulators' volumes were typically 2% too large with Pr or Nd and 1 to 2% too small with Dy to Tm, against 0.5% too large with Y, La or Lu."], "structure": {"cell": {"a": 3.327, "c": 3.928}, "sites": [["Tb", "1a", 0, 0, 0], ["B", "2d", "1/3", "2/3", 0.5]], "relaxed_in": "RPBE", "starting_structure": "a measured one from the Crystallography Open Database", "before_relaxation": {"space_group": "P6/mmm", "cell": {"a": 3.296, "c": 3.889}, "sites": [["Tb", "1a", 0, 0, 0], ["B", "2d", "1/3", "2/3", 0.5]]}}, "values": {"volume_Å3_per_atom": 12.55, "density_g_per_cm3": 7.97, "formation_energy_eV_per_atom": -0.509, "band_gap_eV": 0.0, "magnetic_order_without_4f_moments": "none"}, "measured": ["Measured at an unlisted temperature: a = 3.296 Å and c = 3.889 Å (High Temperatures-High Pressures 22, 453, 1990; COD 1510844). The relaxed volume is 2.9% larger."], "notes_on_the_results": {"notes": ["Relaxed TbB₂: space group P6/mmm, 3 atoms in the primitive cell, 12.55 Å³ per atom, 7.97 g/cm³", "Neighbours: Tb has 12 B at 2.75 Å and 6 Tb at 3.33 Å. B has 3 B at 1.92 Å and 6 Tb at 2.75 Å.", "Formation energy: −0.509 eV per atom, from hcp Tb (space group P6_3/mmc) and α-rhombohedral B (space group R-3m).", "Magnetism: no moments. No lower state came from starting with parallel spins. Tb's 4f moment is left out, since its 4f electrons are held in the core.", "Band gap (RPBE): none, so it is a metal. The density of states at the Fermi level, averaged over about 0.1 eV, is 0.34 per eV per atom."]}, "run_times": {"this_calculation": ["Our DFT code, RPBE single point, 4 runs (3 atoms): from 1 s (294 k-points, spin-polarised) to 2 s (1,089 k-points, spin-polarised, light settings) on 4 vCPUs (AMD EPYC), summing to 5 s.", "Our DFT code, RPBE relaxation, 2 runs (3 atoms): 3 s (1,210 k-points, 6 steps) and 9 s (6,800 k-points, 5 steps) on 4 vCPUs (AMD EPYC).", "Our DFT code, RPBE single point with band energies (3 atoms, 1,440 k-points, bands at 414 k-points): 2 s on 4 vCPUs (AMD EPYC).", "Together these used 76 vCPU-seconds."]}}